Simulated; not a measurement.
{"formula": "Zr2Zn3Ga3", "space_group": "Pmmm", "property": "relaxed structure and formation energy", "method": {"name": "r²SCAN", "program": "dft", "known_error": "On alloys and other crystals with few anions or none in our tests, it missed measured formation enthalpies by 0.05 eV per atom and volumes by 1.5% on average. Its competing phases and elements may have used any of our builds. Put on one zero, their energies agreed within 0.13 meV per atom in nine of ten, but about one magnetic run in fifty ended in another state."}, "notes": ["A learned potential took the relaxation's first steps, and DFT finished it. No distortion of lower symmetry was looked for, except any that an order of spins or orbitals brings, so the crystal may be unstable against one.", "The hull is built from a list of measured and predicted phases of these elements, in the same method. Most of those were relaxed by a learned potential and then loosely by DFT, which in a few left the potential's cell as it was.", "In our tests the cohesive energies of 22 transition metals missed by 0.4 eV per atom on average, and a compound carries its elements' errors in proportion.", "The states at the Fermi level are averaged over about 0.1 eV.", "A label such as Zn1 counts that element's sites, in the structure's order.", "The formation energy is relative to ω-Zr (lower in r²SCAN than its usual form), hcp Zn and α-Ga.", "Our list of phases has no other structure of this formula, so none was compared.", "The relaxed crystal is itself among the listed phases, one from the Materials Project."], "values": {"formation_energy_eV_per_atom": -0.514, "energy_above_hull_meV_per_atom": 0, "cohesive_energy_eV_per_atom": 3.55, "band_gap_eV": 0.0, "states_at_fermi_level_per_eV_per_atom": 0.23, "unenhanced_sommerfeld_coefficient_mJ_per_K2_per_mol_of_atoms": 0.55, "density_g_per_cm3": 7.43, "volume_Å3_per_atom": 16.43, "magnetic_order": "none", "dimensions_of_bonding": 3, "is_polar": false, "nearest_neighbours_Å": {"Zn–Ga": 2.8, "Zr–Ga": 2.83}, "neighbours": {"Zr": "6 Ga (2 at 2.83 and 4 at 2.84 Å) and 6 Zn (2 at 2.84, 2 at 2.88 and 2 at 2.89 Å) [cuboctahedron]", "Zn1": "4 Ga at 2.81 Å, 4 Zn at 2.84 Å and 4 Zr at 2.88 Å [cuboctahedron]", "Zn2": "4 Ga at 2.80 Å, 4 Zn at 2.84 Å and 4 Zr at 2.89 Å [cuboctahedron]", "Zn3": "8 Ga (4 at 2.84 and 4 at 2.91 Å) and 4 Zr at 2.84 Å [cuboctahedron]", "Ga1": "4 Zr at 2.83 Å, 4 Zn at 2.84 Å and 4 Ga at 2.92 Å [cuboctahedron]", "Ga2": "6 Zn (2 at 2.80, 2 at 2.81 and 2 at 2.91 Å), 4 Zr at 2.84 Å and 2 Ga at 2.92 Å [cuboctahedron]"}, "shortest_distances_of_other_pairs_Å": {"Zr–Zr": 3.99}, "lowest_mixture_of_other_formulas": [{"formula": "ZrZnGa2", "space_group": "P4/mmm", "share_of_atoms": 0.5, "formation_energy_eV_per_atom": -0.529, "structure_is_by_analogy": true}, {"formula": "ZrZn2Ga", "space_group": "P4/mmm", "share_of_atoms": 0.5, "formation_energy_eV_per_atom": -0.467, "structure_is_by_analogy": true}], "energy_above_that_mixture_meV_per_atom": -16}, "structure": {"cell": {"a": 3.995, "b": 4.035, "c": 8.153}, "sites": [["Zr", "2q", 0, 0, 0.2542], ["Zn", "1b", 0.5, 0, 0], ["Zn", "1e", 0, 0.5, 0], ["Zn", "1g", 0, 0.5, 0.5], ["Ga", "1d", 0.5, 0, 0.5], ["Ga", "2t", 0.5, 0.5, 0.2407]], "relaxed_in": "r²SCAN", "before_relaxation": {"source": "a calculated one from the Materials Project", "space_group": "Pmmm", "cell": {"a": 3.994, "b": 4.033, "c": 8.166}, "sites": [["Zr", "2q", 0, 0, 0.2543], ["Zn", "1b", 0.5, 0, 0], ["Zn", "1e", 0, 0.5, 0], ["Zn", "1g", 0, 0.5, 0.5], ["Ga", "1d", 0.5, 0, 0.5], ["Ga", "2t", 0.5, 0.5, 0.2413]]}}, "notes_on_the_results": {"notes": ["No lower state came from starting with parallel spins."]}, "run_times": {"relaxation_and_ground_state": ["The learned potential PET-MAD, first guess at the structure, which DFT may not use (8 atoms): 9 s on 4 vCPUs (Intel Xeon).", "r²SCAN single point, 5 runs (8 atoms): from 6 s (216 k-points, light settings) to 20 s (648 k-points) on 4 vCPUs, summing to 62 s.", "r²SCAN relaxation, 2 runs (8 atoms): 23 s (294 k-points, 5 steps) and 25 s (648 k-points, 3 steps) on 4 vCPUs (Intel Xeon).", "r²SCAN single point with band energies (8 atoms, 360 k-points, bands at 292 k-points): 37 s on 4 vCPUs (Intel Xeon Platinum 8488C).", "Together these used 10 vCPU-minutes."]}}